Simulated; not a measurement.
{"formula": "AgCd2InS4", "space_group": "Cm", "property": "surface energy and band edges", "of": {"face": "(2 0 -1)", "terminations": ["half a plane of Cd, with S at 1.54 Å beneath it as cut", "half a plane of Cd, with Ag at 0.56 Å beneath it as cut"]}, "method": {"name": "r²SCAN+rVV10 on a slab", "program": "dft"}, "notes": ["The cut leaves half of one plane on each side, and a face that ends in a whole plane can have very different values.", "The cut breaks 6.3 Cd–S (2.48 to 2.57 Å) and 3.2 Ag–S (2.60 Å) bonds per nm², for the two new faces together.", "The slab's two sides differ, so its energy and stress are their means, and any pair of numbers is in the order of the terminations.", "The slab is bare and stoichiometric. A learned potential (PET-OMat) chose its cut.", "The remaining notes are on the crystal's structure and ground state.", "r²SCAN+rVV10 puts Cu's and Ag's filled d levels too high, so such a compound's gap is typically 0.6 to 1.1 eV too narrow, and can close."], "caution": "Some of these results are doubtful; see the notes after them.", "values": {"mean_surface_energy_J_per_m2": null, "ionisation_energy_eV": null, "electron_affinity_eV": null}, "structure": {"cell": {"a": 15.053, "b": 4.11, "c": 7.151, "beta": 116.96}, "sites": [["Ag", "2a", 0, 0, 0], ["Cd", "2a", 0.2413, 0, 0.5728], ["Cd", "2a", 0.7507, 0, 0.0965], ["In", "2a", 0.4919, 0, 0.5238], ["S", "2a", 0.1868, 0, 0.1893], ["S", "2a", 0.4279, 0, 0.7795], ["S", "2a", 0.6784, 0, 0.6935], ["S", "2a", 0.9433, 0, 0.2934]], "relaxed_in": "r²SCAN+rVV10", "starting_structure": "a calculated one from the Materials Project", "slab": {"atoms": 64, "thickness_A": 25.0, "surface_cell": {"a": 7.95, "b": 8.22, "gamma": 105.0}}}, "ground_state": {"method": "r²SCAN+rVV10", "program": "dft", "energy_above_hull_meV_per_atom": 27, "magnetic_order": "none"}, "notes_on_the_results": {"notes": ["As cut, the slab has an electric field inside, from a polar cut or from charge that passes between its sides, and it wasn't relaxed. Another termination of this face needn't have one. Such a field tilts a slab's levels, and makes its energy depend on its thickness. So its figures are unreliable, and none is given as a value."], "on_the_method": {"known_error": "None applies, since it gives no value."}}, "run_times": {"this_property": ["The learned potential PET-OMat, first guess at the structure, which DFT may not use (8 atoms): 9 s on 4 vCPUs (Intel Xeon).", "The learned potential PET-OMat, screening and relaxations of candidate slabs, 5 runs (at most 128 atoms): from 54 s (1 face) to 5.2 min (14 faces) on 16 vCPUs, summing to 10 min.", "r²SCAN+rVV10 single point, 19 runs: from 16 s (16 atoms, 96 k-points) to 3.9 min (64 atoms, 49 k-points, cell with vacuum) on 16 vCPUs, summing to 23 min.", "r²SCAN+rVV10 single point (16 atoms, 16 k-points, cell with vacuum): 18 s on 4 vCPUs (AMD EPYC).", "r²SCAN+rVV10 single point, 2 runs (8 atoms): 29 s (168 k-points) and 40 s (160 k-points) on 4 vCPUs (Intel Xeon).", "r²SCAN+rVV10 single point, 3 runs: from 15 s (16 atoms, 28 k-points, cell with vacuum) to 18 s (16 atoms, 96 k-points) on 16 vCPUs (AMD EPYC), summing to 48 s.", "r²SCAN+rVV10 relaxation in a fixed cell (16 atoms, 18 k-points, cell with vacuum, 5 steps): 61 s on 4 vCPUs (AMD EPYC).", "r²SCAN+rVV10 relaxation in a fixed cell, 3 runs (cell with vacuum): from 28 s (24 atoms, 18 k-points, 5 steps) to 81 s (64 atoms, 8 k-points, 6 steps) on 16 vCPUs (AMD EPYC), summing to 2.8 min.", "r²SCAN+rVV10 single point with band energies, 2 runs (cell with vacuum): 50 s (24 atoms, 28 k-points, bands at 32 k-points) and 2.4 min (64 atoms, 12 k-points, bands at 17 k-points) on 16 vCPUs (AMD EPYC).", "r²SCAN+rVV10 single point with band energies, 2 runs (8 atoms, bands at 1 k-point): 13 s (80 k-points) and 15 s (108 k-points) on 4 vCPUs (AMD EPYC).", "HSE06 single point, 3 runs: from 23 s (8 atoms, 80 k-points) to 3.3 min (40 atoms, 6 k-points, cell with vacuum) on 16 vCPUs (AMD EPYC), summing to 4.5 min.", "Together these used 12 vCPU-hours.", "These runs were for 7 cuts of its faces together."]}}